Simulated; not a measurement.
{"formula": "YFe4Sb2", "space_group": "P4_2/mnm", "property": "magnetic ground state among collinear orders", "method": {"name": "r²SCAN", "program": "dft", "known_error": "On metals of V to Ni other than oxides and halides in our tests, it told rightly whether a magnet has a net moment or is an antiferromagnet in 82 of 96, made strong magnets' net moments 14% too large on average, and gave moments to 13 of 22 that have no magnetic order. Its competing phases and elements may have used any of our builds. Put on one zero, their energies agreed within 0.13 meV per atom in nine of ten, but about one magnetic run in fifty ended in another state."}, "notes": ["The moments are spins alone, and a site's is that within a sphere whose radius is about 0.4 of its atom's shortest bond.", "The values with spin–orbit coupling rest on a further run, with no atom moved and the spins started along c. All the others leave it out.", "Moments that are too large can reverse the polarisation's sign, as they do in iron.", "r²SCAN puts the magnetic metals Cr, Fe and Co too low in energy beside many of their compounds, so one that has been made can seem unstable, most of all where that element is among its competing phases.", "In our tests r²SCAN made most magnetic metals' net moments too large, a few by over half. A weak moment can be several times too large, and even a large one may not be real."], "caution": "Some of these results are doubtful; see the notes after them.", "values": {"magnetic_order": "ferromagnetic", "kind_of_order_is_decided_in_this_method": true, "net_moment_μB_per_formula_unit": 10.56, "magnetisation_T": 0.99, "site_moments_μB": {"Y": -0.14, "Fe": 2.78}, "spin_polarisation_at_fermi_level_percent": -64, "with_spin_orbit": {"sizes_of_spin_moments_μB": {"Fe": 2.77}, "net_spin_moment_μB_per_formula_unit": 10.52}, "without_it_on_the_same_k_points": {"sizes_of_spin_moments_μB": {"Fe": 2.77}, "net_spin_moment_μB_per_formula_unit": 10.52}, "list_of_orders": [{"order": "parallel spins", "energy_meV_per_magnetic_atom": 0}, {"order": "spins opposed in none of the Fe–Fe pairs at 2.40 Å, none at 2.65 Å, all at 3.16 Å and all at 5.10 Å", "energy_meV_per_magnetic_atom": 66}, {"order": "spins opposed in none of the Fe–Fe pairs at 2.40 Å, half at 2.65 Å, none at 3.16 Å and none at 5.10 Å", "energy_meV_per_magnetic_atom": 68}, {"order": "spins opposed in none of the Fe–Fe pairs at 2.40 Å, half at 2.65 Å, none at 3.16 Å and all at 5.10 Å", "energy_meV_per_magnetic_atom": 80}, {"order": "spins opposed in all of the Fe–Fe pairs at 2.40 Å, half at 2.65 Å, none at 3.16 Å and none at 5.10 Å", "energy_meV_per_magnetic_atom": 185}]}, "structure": {"cell": {"a": 7.803, "c": 4.071}, "sites": [["Y", "2a", 0, 0, 0], ["Fe", "8i", 0.126, 0.588, 0], ["Sb", "4f", 0.2862, 0.2862, 0]], "relaxed_in": "r²SCAN", "starting_structure": "a guess, made by putting other elements into a structure that a learned potential had relaxed, and scaling its cell"}, "ground_state": {"method": "r²SCAN", "program": "dft", "energy_above_hull_meV_per_atom": 214}, "notes_on_the_results": {"notes": ["By their coarse meshes of k-points, the list's energies can be several meV off.", "The polarisation is averaged over about 0.1 eV, and is negative since it favours the minority spin.", "This is the lowest state found from 18 collinear starts. The list's distances and energies, per Fe, are from rougher runs with fewer k-points, on the structure relaxed from parallel spins. With the two compared states relaxed and with the full k-points, the best other state (spins opposed in none of the pairs at 2.40 Å, half at 2.65 Å, none at 3.16 Å and none at 5.10 Å) lies 15.6 meV per Fe higher. The list leaves out further states, from +120 up.", "The best other state, which lay at +68 meV per Fe in the rougher runs, has relaxed into a structure that differs from the ground state's by a strain of up to 1.9% and shifts of up to 0.12 Å. A start with parallel spins that is relaxed from there reaches no clearly lower form."]}}